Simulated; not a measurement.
{"series": "Guests making the same hops into vacancies of amorphous Ru₈₀P₂₀, in which only the guest changes", "guest": "B", "host": "amorphous Ru₈₀P₂₀", "what": "One B atom on a site of Ru, hopping into a vacancy of that site's element beside it. A real glass needn't diffuse by vacancies, which can close up, above all when it's warm.", "method": "Plane-wave PAW DFT in our DFT code, in neutral cells at the host's own lattice, with a Gaussian smearing of 0.1 eV and no vibrational terms. r²SCAN relaxed the atoms to about 0.025 eV/Å, and ran climbing-image elastic bands to 0.06, at the one k-point (¼, ¼, ¼) and without the program's default test that a top has only one unstable direction. Its energies are single points with a search for lower electronic states, on a shifted 2×2×2 mesh, with a smooth cutoff centred on 510 eV, and are extrapolated to no smearing. PBEsol and RPBE have the same structures, scaled to the host's volume in that functional, with no relaxation or search of their own, so a very low barrier can come out negative. They start from r²SCAN's state, or for a foreign guest from V to Ni afresh, with a moment on it.", "search": "The learned potential PET-MAD-S 1.6 tried 96 random vacancies, each with up to three of its nearest like atoms. 89 stayed open at both ends of a hop with a barrier, and each took its easiest such hop. r²SCAN ran 12 of them for the host's own atom, and these are among those that it confirmed. So they aren't a fair sample of all its sites, and probably favour that atom over a guest. A guest starts from that atom's band. The potential also relaxed three bowed paths for it, and r²SCAN ran the lowest that went another way, if that was about as low. Other neighbours' hops, and the vacancy's way back round the guest, weren't tried.", "definitions": "The substitution energy is that of exchanging a host atom for the guest, with both elements as reservoirs. It and the binding count from any lower state to which the host relaxed once its atom was put back (host_settled_by_eV). A vacancy's formation energy is against its own element too. The binding is positive where the guest makes the vacancy cheaper to form. The barrier is the path's top over its start. The activation over the host's own atom is the guest's barrier, less that atom's on the same hop and less the binding. An element's reference is its crystal, relaxed in each functional: α-rhombohedral B; hexagonal close-packed Ru. A rate is (kT/h) exp(−barrier/kT), with that prefactor assumed, for a guest that is already at the start. It ignores the hop back, and so is no rate of diffusion. Neighbours lie within 0.45 Å of the sum of the two covalent radii. Charges and volumes are Bader's, and are null where the program warned of unstable basins at or beside the guest, and for Be, whose charges proved erratic. Moments are Hirshfeld's, and in a host that is otherwise no magnet a small one on the cell alone may be an artefact. atoms_near lists those within 3.6 Å of the guest, by their x, y and z from it in Å. band is at the one k-point, and gives each image's distance of the guest from its start in Å, and its energy in eV. Of the other bands, an unfinished one was usually stopped as too high, so its top is no saddle, and one to no well ends under 0.05 eV below its top. band's_warnings are the program's own codes. estimated_change_at_a_relaxed_volume_eV comes from the pressures and the bulk modulus, and isn't included in any value.", "lab_check": "This missed its check. In 16 cases in Pd–Cu–Si and Fe–Ni–B glasses, changes between guests in the main method's mean activation over the host's own atom were set against those in measured activation energies of diffusion (as tabulated by Faupel et al., Rev. Mod. Phys., 2003). They were off by a mean of 0.92 eV, or 105% of their measured size, and 20 of the 45 over 0.3 eV had the right sign. No barrier, binding, substitution energy or vacancy's energy was checked by itself.", "known_errors": "Sites differ, and one guest's barriers in one host scatter by a median 60% of their mean. A missed path leaves a barrier too high. Twice as many bowed paths from another seed moved 48 barriers by a mean of 0.000 eV (0.0% of their mean size). Going from the one k-point to the mesh moved 1309 barriers of voids and vacancies by a mean of 0.05 eV (5% of their mean size), and a 3×3×3 mesh then moved 16 voids' barriers by a mean of 0.02 eV (1% of their mean size). VASP's r²SCAN, on the same structures, differed from 23 barriers by a mean of 0.005 eV (0.5% of their mean size). The test of a top's order left 13 voids' barriers unchanged, 12 of them in metallic glasses. Three more, in trial cells of nitrides, gave no comparison, as the repeat found a lower start. No larger cell was tried.", "the_host": {"cells": "3 periodic cells with no surface, chosen from four or five for a low energy and no strong Bragg peak, though so small a cell can be partly ordered or demixed. Learned potentials quenched them from the melt (NEP89, under 1 GPa, at about 2 and 40 K/ps). The learned PET-MAD-S 1.6 annealed each briefly and kept whichever of 500 or more local disturbances, swaps of unlike atoms among them, lowered it, and r²SCAN relaxed it to about zero stress. Such a glass can still settle further, and a deposited film can be more porous, less pure or crystalline.", "atoms_in_a_cell": {"P": 20, "Ru": 80}, "in_r²SCAN_without_spin": {"density_g_cm3": 10.66, "one_cell's_rough_bulk_modulus_GPa": 290, "states_at_the_Fermi_level_per_eV_and_atom": 0.82, "mean_Bader_charges_e": {"P": -0.18, "Ru": 0.04}}}, "over_the_hops": {"on_Ru_sites": {"substitution_energy_eV": {"count": 4, "mean": {"r²SCAN": 0.18, "PBEsol": 0.23, "RPBE": 0.2}, "r²SCAN's_range": [-0.28, 0.55], "r²SCAN's_standard_error": 0.18, "methods'_agreement_beyond_0.05_eV": {"on_each_member's_sign": {"agree": 4, "disagree": 0}, "on_each_pair's_order": {"agree": 6, "disagree": 0}}}, "binding_to_the_vacancy_eV": {"count": 3, "mean": {"r²SCAN": 0.04, "PBEsol": 0.02, "RPBE": 0.04}, "r²SCAN's_range": [-0.01, 0.12], "r²SCAN's_standard_error": 0.04, "methods'_agreement_beyond_0.05_eV": {"on_each_member's_sign": {"agree": 1, "disagree": 0, "too_close_to_tell": 2}, "on_each_pair's_order": {"agree": 2, "disagree": 0, "too_close_to_tell": 1}}}, "barrier_eV": {"count": 3, "mean": {"r²SCAN": 0.88, "PBEsol": 0.87, "RPBE": 0.82}, "r²SCAN's_range": [0.6, 1.26], "r²SCAN's_standard_error": 0.2, "methods'_agreement_beyond_0.05_eV": {"on_each_member's_sign": {"agree": 3, "disagree": 0}, "on_each_pair's_order": {"agree": 2, "disagree": 0, "too_close_to_tell": 1}}}, "activation_over_the_host's_own_atom_eV": {"count": 3, "mean": {"r²SCAN": 0.09, "PBEsol": 0.16, "RPBE": 0.08}, "r²SCAN's_range": [-0.21, 0.67], "r²SCAN's_standard_error": 0.29, "methods'_agreement_beyond_0.05_eV": {"on_each_member's_sign": {"agree": 3, "disagree": 0}, "on_each_pair's_order": {"agree": 2, "disagree": 0, "too_close_to_tell": 1}}}}}, "hops": [{"hop": 1, "cell": 1, "between_sites_of": "Ru", "no_barrier": "From both sites the guest relaxed to within 1 Å of one place, so it makes no hop between them.", "left_the_site": "With no vacancy beside it, the guest slid 1.2 Å off the site.", "no_binding": "The guest's places with and without the vacancy are 2.0 Å apart, so the difference between two sites would count as binding.", "doubts": ["At the start, the guest lies over 1 Å from its place in the hop of the host's own atom."], "substitution_energy_eV": {"r²SCAN": 0.55, "PBEsol": 0.7, "RPBE": 0.57}, "barrier_of_the_host's_own_atom_eV": {"PBEsol": 1.78, "RPBE": 1.57}, "vacancy's_formation_energy_with_no_guest_eV": {"r²SCAN": 1.56, "PBEsol": 1.79, "RPBE": 1.5}, "in_r²SCAN": {"with_no_vacancy": {"distance_from_the_site_Å": 1.2, "neighbours": {"Ru": {"count": 6, "shortest_Å": 2.12, "mean_Å": 2.28}}, "charge_e": -0.08, "volume_Å³": 8.6, "moment_μB": 0.0}, "at_the_start": {"neighbours": {"Ru": {"count": 5, "shortest_Å": 2.17, "mean_Å": 2.25}}, "charge_e": -0.11, "volume_Å³": 9.9, "moment_μB": 0.0, "atoms_near": "Ru 0.54 -0.71 1.97; Ru 2.20 -0.29 -0.16; Ru -1.57 0.64 -1.47; Ru 0.76 0.72 -2.02; Ru -2.08 0.49 0.97; P -0.69 1.04 2.76; Ru 1.12 -2.81 0.26; P -0.04 -2.60 -1.70; Ru 2.45 1.28 2.01; P 0.70 3.40 0.48; Ru 2.56 2.37 -0.42; Ru -2.02 -1.71 -2.40; Ru -1.74 3.14 0.13"}}}, {"hop": 2, "cell": 1, "between_sites_of": "Ru", "doubts": ["At the start, the guest lies over 1 Å from its place in the hop of the host's own atom.", "Some of these results are doubtful; see the notes after them."], "barrier_eV": {"r²SCAN": 1.26, "PBEsol": 1.26, "RPBE": 1.17}, "end_over_start_eV": {"r²SCAN": 0.73, "PBEsol": 0.64, "RPBE": 0.66}, "substitution_energy_eV": {"r²SCAN": 0.13, "PBEsol": 0.2, "RPBE": 0.13}, "binding_to_the_vacancy_eV": {"r²SCAN": 0.02, "PBEsol": -0.01, "RPBE": 0.02}, "activation_over_the_host's_own_atom_eV": {"r²SCAN": 0.67, "PBEsol": 0.77, "RPBE": 0.65}, "barrier_of_the_host's_own_atom_eV": {"r²SCAN": 0.57, "PBEsol": 0.5, "RPBE": 0.5}, "vacancy's_formation_energy_with_no_guest_eV": {"r²SCAN": 1.53, "PBEsol": 1.74, "RPBE": 1.46}, "log10_of_the_hop's_rate_per_s": {"100 °C": {"r²SCAN": -4.1, "PBEsol": -4.1, "RPBE": -3.0, "spread": 1.1}, "400 °C": {"r²SCAN": 3.7, "PBEsol": 3.7, "RPBE": 4.4, "spread": 0.7}}, "in_r²SCAN": {"with_no_vacancy": {"distance_from_the_site_Å": 0.9, "neighbours": {"Ru": {"count": 7, "shortest_Å": 2.21, "mean_Å": 2.32}}, "charge_e": -0.11, "volume_Å³": 8.4, "moment_μB": 0.0}, "at_the_start": {"neighbours": {"Ru": {"count": 6, "shortest_Å": 2.18, "mean_Å": 2.26}}, "charge_e": -0.1, "volume_Å³": 9.2, "moment_μB": 0.0, "cell's_moment_μB": 1.0, "atoms_near": "Ru 0.22 -1.91 -1.03; Ru -0.20 0.55 2.13; Ru -0.81 0.39 -2.08; Ru -2.26 0.08 0.23; Ru -0.77 2.13 -0.20; Ru 1.50 -1.23 1.35; Ru -1.02 -2.13 1.44; P -2.12 -2.00 -0.66; Ru 0.99 2.20 -2.33; Ru 2.46 1.17 1.97; P 0.29 -1.35 -3.27; Ru 0.63 3.14 1.60"}, "at_the_top": {"neighbours": {"Ru": {"count": 5, "shortest_Å": 2.09, "mean_Å": 2.26}}, "charge_e": -0.01, "volume_Å³": 9.8, "moment_μB": 0.0, "atoms_near": "Ru -0.58 0.39 1.97; Ru 1.34 -1.23 1.09; Ru -0.42 2.07 -0.42; Ru -1.31 -1.85 0.87; Ru 1.86 1.39 1.00; Ru 2.60 -0.30 -0.98; P -0.72 -0.34 -3.07; Ru 0.72 1.45 -2.77; P -0.10 2.66 1.84; P 1.87 2.60 -1.02; Ru -2.14 1.29 -2.31; Ru 1.52 -2.97 -0.90; Ru -0.47 -2.47 -2.47"}, "moving_most_across_the_top": "the guest", "at_the_end": {"neighbours": {"Ru": {"count": 6, "shortest_Å": 2.15, "mean_Å": 2.3}}, "charge_e": -0.06, "volume_Å³": 9.8, "moment_μB": 0.0}, "jump_Å": 3.77, "neighbours_left_behind": 6, "other_atoms_that_moved_over_1_Å": [], "band": [[0.0, 0.0], [0.7, 0.44], [1.5, 0.49], [2.0, 0.33], [2.0, 0.37], [2.0, 0.75], [2.5, 1.14], [3.2, 1.19], [3.6, 0.89], [3.8, 0.72], [3.8, 0.67]], "other_bands'_tops_eV": ["1.19"], "moved_with_spin": false, "rise_in_the_cell's_pressure_from_start_to_top_GPa": -0.43, "estimated_change_at_a_relaxed_volume_eV": {"barrier": -0.01}}, "notes_on_the_results": {"doubts": ["At the end, the guest lies over 1 Å from its place in the hop of the host's own atom."]}}, {"hop": 3, "cell": 2, "between_sites_of": "Ru", "barrier_eV": {"r²SCAN": 0.6, "PBEsol": 0.66, "RPBE": 0.56}, "end_over_start_eV": {"r²SCAN": 0.5, "PBEsol": 0.59, "RPBE": 0.48}, "substitution_energy_eV": {"r²SCAN": 0.32, "PBEsol": 0.31, "RPBE": 0.33}, "binding_to_the_vacancy_eV": {"r²SCAN": 0.12, "PBEsol": 0.07, "RPBE": 0.1}, "activation_over_the_host's_own_atom_eV": {"r²SCAN": -0.2, "PBEsol": -0.05, "RPBE": -0.17}, "barrier_of_the_host's_own_atom_eV": {"r²SCAN": 0.67, "PBEsol": 0.65, "RPBE": 0.62}, "vacancy's_formation_energy_with_no_guest_eV": {"r²SCAN": 1.16, "PBEsol": 1.36, "RPBE": 1.12}, "log10_of_the_hop's_rate_per_s": {"100 °C": {"r²SCAN": 4.8, "PBEsol": 4.0, "RPBE": 5.4, "spread": 1.4}, "400 °C": {"r²SCAN": 8.7, "PBEsol": 8.2, "RPBE": 9.0, "spread": 0.8}}, "in_r²SCAN": {"with_no_vacancy": {"distance_from_the_site_Å": 0.7, "neighbours": {"P": {"count": 1, "shortest_Å": 2.0, "mean_Å": 2.0}, "Ru": {"count": 5, "shortest_Å": 2.15, "mean_Å": 2.25}}, "charge_e": -0.01, "volume_Å³": 7.5, "moment_μB": 0.0}, "at_the_start": {"neighbours": {"P": {"count": 1, "shortest_Å": 2.04, "mean_Å": 2.04}, "Ru": {"count": 4, "shortest_Å": 2.12, "mean_Å": 2.18}}, "charge_e": 0.04, "volume_Å³": 8.2, "moment_μB": 0.0, "atoms_near": "P 0.09 2.01 -0.31; Ru 0.91 -1.45 1.26; Ru -1.78 -0.81 0.88; Ru -0.23 -1.73 -1.27; Ru 2.15 0.76 0.24; Ru -1.26 0.18 -2.79; P -2.77 -0.62 -1.19; Ru -2.41 1.72 -0.96; Ru -0.83 0.13 3.08; Ru 0.73 2.22 2.19; P 1.68 -2.96 -0.83; P 0.70 -1.08 -3.34; P 1.49 -0.20 3.25"}, "at_the_top": {"neighbours": {"Ru": {"count": 3, "shortest_Å": 1.97, "mean_Å": 2.04}}, "charge_e": 0.18, "volume_Å³": 8.7, "moment_μB": 0.0, "atoms_near": "Ru 0.90 1.50 0.90; Ru -1.60 -1.04 -0.57; Ru -0.48 -0.73 1.97; P 0.29 -2.39 -0.20; Ru 2.78 -0.23 -0.24; P -0.75 -0.47 -2.73; Ru 1.99 1.63 -1.64; Ru 2.13 -0.38 2.28; P -1.05 2.95 0.44; Ru 1.28 -1.61 -2.51; Ru -2.65 0.83 -2.08; Ru -0.21 1.86 -3.00; Ru -3.21 -0.31 1.58"}, "moving_most_across_the_top": "the guest", "at_the_end": {"neighbours": {"P": {"count": 1, "shortest_Å": 2.27, "mean_Å": 2.27}, "Ru": {"count": 4, "shortest_Å": 2.05, "mean_Å": 2.16}}, "charge_e": 0.01, "volume_Å³": 8.4, "moment_μB": 0.0}, "jump_Å": 2.23, "neighbours_left_behind": 2, "other_atoms_that_moved_over_1_Å": [], "band": [[0.0, 0.0], [0.3, 0.15], [0.8, 0.57], [1.2, 0.6], [1.7, 0.63], [1.9, 0.6], [2.2, 0.54], [2.2, 0.52]], "other_bands'_tops_eV": ["0.63"], "moved_with_spin": false, "rise_in_the_cell's_pressure_from_start_to_top_GPa": 0.51, "estimated_change_at_a_relaxed_volume_eV": {"barrier": 0.03}}, "notes_on_the_results": {"doubts": ["At the end, a host atom lies over 1 Å from its place in the hop of the host's own atom."]}}, {"hop": 4, "cell": 3, "between_sites_of": "Ru", "barrier_eV": {"r²SCAN": 0.78, "PBEsol": 0.69, "RPBE": 0.72}, "end_over_start_eV": {"r²SCAN": -0.16, "PBEsol": -0.19, "RPBE": -0.16}, "substitution_energy_eV": {"r²SCAN": -0.28, "PBEsol": -0.28, "RPBE": -0.25}, "binding_to_the_vacancy_eV": {"r²SCAN": -0.01, "PBEsol": 0.01, "RPBE": 0.0}, "activation_over_the_host's_own_atom_eV": {"r²SCAN": -0.21, "PBEsol": -0.24, "RPBE": -0.25}, "barrier_of_the_host's_own_atom_eV": {"r²SCAN": 1.0, "PBEsol": 0.92, "RPBE": 0.97}, "vacancy's_formation_energy_with_no_guest_eV": {"r²SCAN": 1.51, "PBEsol": 1.84, "RPBE": 1.46}, "log10_of_the_hop's_rate_per_s": {"100 °C": {"r²SCAN": 2.4, "PBEsol": 3.6, "RPBE": 3.2, "spread": 1.2}, "400 °C": {"r²SCAN": 7.3, "PBEsol": 8.0, "RPBE": 7.8, "spread": 0.7}}, "in_r²SCAN": {"with_no_vacancy": {"distance_from_the_site_Å": 0.9, "neighbours": {"Ru": {"count": 6, "shortest_Å": 2.14, "mean_Å": 2.22}}, "charge_e": -0.15, "volume_Å³": 8.0, "moment_μB": 0.0}, "at_the_start": {"neighbours": {"Ru": {"count": 6, "shortest_Å": 2.12, "mean_Å": 2.23}}, "charge_e": -0.15, "volume_Å³": 8.3, "moment_μB": 0.0, "cell's_moment_μB": 0.6, "atoms_near": "Ru -1.45 -0.87 -1.29; Ru 2.05 -0.03 -0.69; Ru -1.65 1.45 0.43; Ru -0.12 1.43 -1.73; Ru 1.07 1.93 0.65; Ru 0.50 -2.26 0.01; P 0.70 -1.16 2.23; P 1.53 -2.05 -2.08; Ru -1.54 -0.71 3.00; P -3.40 0.24 -0.51; Ru 0.90 0.98 3.18; Ru 2.77 -1.73 1.13; Ru 0.29 -0.54 -3.46"}, "at_the_top": {"neighbours": {"Ru": {"count": 4, "shortest_Å": 2.06, "mean_Å": 2.18}}, "charge_e": 0.09, "volume_Å³": 8.7, "moment_μB": 0.0, "atoms_near": "Ru -0.16 1.09 1.74; Ru -0.19 0.72 -2.02; Ru 1.85 -0.68 -0.91; Ru 0.90 -1.41 1.62; P 2.12 0.60 1.47; Ru -1.61 -1.83 -1.59; P 0.44 -1.63 -2.53; Ru -1.60 -2.42 0.92; Ru -0.35 3.07 -0.31; Ru 0.54 -3.05 -0.47; P -2.11 2.00 -1.34; Ru -2.40 1.92 0.91; Ru -2.42 -0.20 2.27; Ru -3.45 -0.69 -0.26"}, "moving_most_across_the_top": "the guest", "at_the_end": {"neighbours": {"Ru": {"count": 7, "shortest_Å": 2.09, "mean_Å": 2.35}}, "charge_e": -0.06, "volume_Å³": 8.2, "moment_μB": 0.0}, "jump_Å": 3.67, "neighbours_left_behind": 5, "other_atoms_that_moved_over_1_Å": [], "band": [[0.0, 0.0], [0.0, 0.05], [0.2, 0.13], [0.9, 0.43], [2.3, 0.76], [3.1, 0.34], [3.6, 0.03], [3.7, -0.02], [3.7, -0.21], [3.7, -0.15], [3.7, -0.11]], "band's_warnings": ["neb_end_point"], "moved_with_spin": false, "rise_in_the_cell's_pressure_from_start_to_top_GPa": -0.46, "estimated_change_at_a_relaxed_volume_eV": {"barrier": -0.03}}}], "run_times": ["r²SCAN relaxations and elastic bands in our DFT code, for a hop into a vacancy, 4 runs (99 atoms): 25 to 40 s each on one H200.", "searches for lower electronic states, and single points in r²SCAN, PBEsol and RPBE, in our DFT code, 6 runs (99 to 100 atoms): 35 to 132 s each on one H200.", "a search for paths on the learned potential PET-MAD-S 1.6, 4 runs (99 atoms): 500 to 905 s each on 4 vCPUs (AMD EPYC, Intel Xeon).", "r²SCAN relaxations and elastic bands in our DFT code, for a hop into a vacancy, 4 runs (99 atoms): 19 to 53 s each on one H100.", "searches for lower electronic states, and single points in r²SCAN, PBEsol and RPBE, in our DFT code, 9 runs (99 to 100 atoms): 34 to 107 s each on one H100.", "r²SCAN relaxations in our DFT code, of a guest on the host's site, 4 runs (100 atoms): 175 to 473 s each on 8 vCPUs (AMD EPYC, Intel Xeon).", "r²SCAN relaxation of an element's crystal in our DFT code, 2 runs (2 to 12 atoms): 8 to 12 s each on 8 vCPUs (AMD EPYC).", "PBEsol relaxation of an element's crystal in our DFT code, 2 runs (2 to 12 atoms): 7 to 9 s each on 8 vCPUs (AMD EPYC).", "RPBE relaxation of an element's crystal in our DFT code, 2 runs (2 to 12 atoms): 7 to 8 s each on 8 vCPUs (AMD EPYC)."]}